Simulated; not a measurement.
{"formula": "Ca2PdZn4Ga3", "space_group": "P-4m2", "property": "relaxed structure and formation energy", "method": {"name": "r²SCAN", "program": "dft", "known_error": "On alloys and other crystals with few anions or none in our tests, it missed measured formation enthalpies by 0.05 eV per atom and volumes by 1.5% on average. Its competing phases and elements may have used any of our builds. Put on one zero, their energies agreed within 0.13 meV per atom in nine of ten, but about one magnetic run in fifty ended in another state."}, "notes": ["A learned potential took the relaxation's first steps, and DFT finished it. No distortion of lower symmetry was looked for, except any that an order of spins or orbitals brings, so the crystal may be unstable against one.", "The hull is built from a list of measured and predicted phases of these elements, in the same method. Most of those were relaxed by a learned potential and then loosely by DFT, which in a few left the potential's cell as it was.", "In our tests the cohesive energies of 22 transition metals missed by 0.4 eV per atom on average, and a compound carries its elements' errors in proportion.", "The states at the Fermi level are averaged over about 0.1 eV.", "A label such as Zn1 counts that element's sites, in the structure's order.", "Our list of phases has no other structure of this formula, so none was compared."], "structure": {"cell": {"a": 4.219, "c": 10.541}, "sites": [["Ca", "2g", 0, 0.5, 0.248], ["Pd", "1a", 0, 0, 0], ["Zn", "1c", 0.5, 0.5, 0.5], ["Zn", "1d", 0, 0, 0.5], ["Zn", "2g", 0, 0.5, 0.869], ["Ga", "1b", 0.5, 0.5, 0], ["Ga", "2g", 0, 0.5, 0.636]], "relaxed_in": "r²SCAN", "before_relaxation": {"source": "a calculated one from the Alexandria database", "space_group": "P-4m2", "cell": {"a": 4.216, "c": 10.854}, "sites": [["Ca", "2g", 0, 0.5, 0.2484], ["Pd", "1a", 0, 0, 0], ["Zn", "1c", 0.5, 0.5, 0.5], ["Zn", "1d", 0, 0, 0.5], ["Zn", "2g", 0, 0.5, 0.8639], ["Ga", "1b", 0.5, 0.5, 0], ["Ga", "2g", 0, 0.5, 0.636]]}}, "values": {"formation_energy_eV_per_atom": -0.433, "energy_above_hull_meV_per_atom": 52, "cohesive_energy_eV_per_atom": 2.7, "band_gap_eV": 0.0, "states_at_fermi_level_per_eV_per_atom": 0.36, "unenhanced_sommerfeld_coefficient_mJ_per_K2_per_mol_of_atoms": 0.85, "density_g_per_cm3": 5.82, "volume_Å3_per_atom": 18.76, "magnetic_order": "none", "dimensions_of_bonding": 3, "is_polar": false, "nearest_neighbours_Å": {"Zn–Ga": 2.46, "Pd–Zn": 2.52, "Ca–Ga": 3.22}, "neighbours": {"Ca": "6 Ga (4 at 3.22 and 2 at 3.36 Å), 8 Zn (4 at 3.23 and 4 at 3.39 Å) and 2 Pd at 3.36 Å", "Pd": "4 Zn at 2.52 Å, 4 Ga at 2.98 Å and 4 Ca at 3.36 Å [distorted cuboctahedron]", "Zn1 and Zn2": "4 Ga at 2.55 Å, 4 Zn at 2.98 Å and 4 Ca at 3.39 Å [distorted cuboctahedron]", "Zn3": "3 Ga (1 at 2.46 and 2 at 2.52 Å), 2 Pd at 2.52 Å and 4 Ca at 3.23 Å", "Ga1": "4 Zn at 2.52 Å, 4 Pd at 2.98 Å and 4 Ca at 3.36 Å [distorted cuboctahedron]", "Ga2": "5 Zn (1 at 2.46 and 4 at 2.55 Å) and 4 Ca at 3.22 Å"}, "lowest_mixture_of_other_formulas": [{"formula": "CaGa2", "space_group": "P6_3/mmc", "share_of_atoms": 0.45, "formation_energy_eV_per_atom": -0.601, "structure_is_from": "the Materials Project"}, {"formula": "Ca2Pd4Zn13", "space_group": "R3m", "share_of_atoms": 0.417, "formation_energy_eV_per_atom": -0.43, "structure_is_from": "our own calculations"}, {"formula": "Ca4Zn51", "space_group": "R-3", "share_of_atoms": 0.084, "formation_energy_eV_per_atom": -0.196, "structure_is_from": "the Materials Project"}, {"formula": "PdZn3", "space_group": "I4/mmm", "share_of_atoms": 0.049, "formation_energy_eV_per_atom": -0.376, "structure_is_from": "the Materials Project"}], "energy_above_that_mixture_meV_per_atom": 52}, "notes_on_the_results": {"notes": ["The formation energy is relative to fcc Ca, fcc Pd (ferromagnetic in r²SCAN, unlike the real metal; the moments lower that metal by about 10 meV per Pd atom), hcp Zn and α-Ga.", "No lower state came from starting with parallel spins."]}, "run_times": {"relaxation_and_ground_state": ["The learned potential PET-MAD, first guess at the structure, which DFT may not use (10 atoms): 12 s on 4 vCPUs (AMD EPYC).", "r²SCAN single point, 5 runs (10 atoms): from 9 s (196 k-points, light settings) to 31 s (486 k-points) on 4 vCPUs (AMD EPYC), summing to 1.8 min.", "r²SCAN relaxation (10 atoms, 196 k-points, 6 steps): 27 s on 4 vCPUs (AMD EPYC).", "r²SCAN relaxation (10 atoms, 486 k-points, 5 steps): 13 s on 16 vCPUs (AMD EPYC).", "r²SCAN single point with band energies (10 atoms, 256 k-points, bands at 126 k-points): 13 s on 16 vCPUs (AMD EPYC).", "Together these used 17 vCPU-minutes."]}}